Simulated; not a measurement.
{"kind": "a ferroelectric domain wall in a random alloy", "material": "Al₀.₇₅₀Mg₀.₁₂₅Ti₀.₁₂₅N", "phase": "wurtzite (P6₃mc), whose non-polar parent has flat hexagonal layers. That phase is assumed, and needn't be the stable one, nor switch in practice", "condition": "on its own relaxed lattice", "wall": "180° wall on (11-20), the armchair inversion boundary", "method": "Plane-wave PAW DFT at 0 K, with no applied field and no zero-point energy, in the DFT code, whose builds are named with the runs below. The main method is r²SCAN+rVV10, on whose forces the structures were relaxed. The periodic cell has 240 sites and two walls, and is 24 Å long. It holds one random arrangement (number 1), with the guests spread evenly over the planes, and its lattice is the single domain's, relaxed in the host's shape. The wall's energy is the mean of four walls, from two cells in which the domains have changed places, so that the alloy's local preference for either domain cancels. One wall was then put at four places, 1.6 Å apart, which climbing elastic bands join, with the wall held flat, so that all the rows of atoms in one plane reverse together. A wall that moves row by row meets lower barriers. The learned potential PET-MAD proposed starts and steps. It relaxed 6 shaken copies of each single domain, 11 of each place of the wall and several starting paths for each band, and DFT tried the lowest. A copy of a single domain in which a row had reversed wasn't counted, though in a rich alloy one can be lower. The values in r²SCAN, PBEsol, LDA and HSE06 are single points on the main method's structures, stretched as each one's lattice of the pure host is, which tend to agree better than separate relaxations would. In a rich alloy the pure host's stretch leaves the other methods under stress. The DFT code's energies are on a shifted 2×2×1 k-mesh, at a cutoff of 540 eV (510 in HSE06). Its search for lower electronic states was on for each of those points, which were closed shells, without spin.", "numerical_checks": "One arrangement in a small cell is only a sample. Along one series of AlScN the wall's energy strayed from a smooth trend by up to about 20%. Barriers hold only for the cell that is named, since in AlN eight lone defects' effects on one changed by 100% of their mean size, on average, in a cell of twice the area.", "series": ["The 180° wall on (11-20), the armchair inversion boundary, in AlN alloyed with Mg and Ti in the ratio 1:1, in arrangement 1, changing the share of its Al that is replaced", "The 180° wall on (11-20), the armchair inversion boundary, in AlN with about 25% of its Al replaced, in arrangement 1, changing the guests"], "lab_check": "No measured barrier or binding energy was found, nor any directly measured wall energy, so those are unchecked. The main method met five of six marks on walls' structure and gap, which were set beforehand. At GaN's (10-10) wall one domain's Ga layers lie 7.5 pm along c from the other's N layers, against a measured 8 ± 1 (7% less), and the wall expands by 4.7 pm, against 0 ± 4, which is the miss (1.7% of the planes' spacing; Labat et al., doi:10.1021/acsnano.5b03857). That plane is lower than (11-20), as is seen. The gap there is unchanged within 0.4%, where luminescence suggests a fall of 0.55% (arXiv:1607.04036). That met its mark only barely, so small changes of a gap shouldn't be trusted. In GaN with 31% Sc, the steps between facing columns are 2% larger for the metals, and 15% smaller for N, than those imaged in a film that its authors modelled at that share (arXiv:2312.08645).", "wall_energy_mJ_per_m2": {"r²SCAN+rVV10": 261, "r²SCAN": 249, "PBEsol": 249, "LDA": 261, "HSE06": 248}, "mean_barrier_of_the_three_steps_in_both_directions_mJ_per_m2": {"r²SCAN+rVV10": 216, "r²SCAN": 217, "PBEsol": 197, "LDA": 207, "HSE06": 212}, "agreement": "The methods agree on the sign of the wall's energy, and span 5% of the largest value. The methods agree on the sign of the mean barrier to one step of the wall, and span 9% of the largest value.", "frame": "The wall lies in the xy plane, with the domain A above it and B below, and a step moves it upwards, so that B grows. From the non-polar parent, A's cations are shifted against its anions towards +x, and B's towards −x, and at a 90° wall both towards +z as well. A row is a line of atoms along x.", "steps": [{"band": 1, "cations_in_the_rows_that_reverse": {"Al": 6, "Mg": 1, "Ti": 1}, "barrier_upwards_and_downwards_eV": {"r²SCAN+rVV10": [1.418, 1.396], "r²SCAN": [1.428, 1.402], "PBEsol": [1.301, 1.285], "LDA": [1.34, 1.328], "HSE06": [1.39, 1.366]}}, {"band": 2, "cations_in_the_rows_that_reverse": {"Al": 6, "Mg": 1, "Ti": 1}, "barrier_upwards_and_downwards_eV": {"r²SCAN+rVV10": [1.542, 1.693], "r²SCAN": [1.552, 1.709], "PBEsol": [1.415, 1.56], "LDA": [1.461, 1.603], "HSE06": [1.515, 1.678]}}, {"band": 3, "cations_in_the_rows_that_reverse": {"Al": 6, "Mg": 1, "Ti": 1}, "barrier_upwards_and_downwards_eV": {"r²SCAN+rVV10": [1.303, 1.491], "r²SCAN": [1.313, 1.502], "PBEsol": [1.204, 1.367], "LDA": [1.245, 1.414], "HSE06": [1.287, 1.464]}}], "in_r²SCAN+rVV10": {"lattice_Å": {"a": 3.166, "c": 4.99}, "shift_between_the_domains_as_a_share_of_the_pure_host's": 0.968, "wall's_area_in_the_cell_Å2": 109.5, "pure_host's_wall_energy_mJ_per_m2": 299, "bonds_and_charges": {"about": "An ion's neighbours are the counter-ions within 1.27 times the mean of its three shortest bonds.", "in_a_single_domain": {"Al": {"ions_by_number_of_neighbours": {"4": 90}, "shortest_mean_longest_bond_Å": [1.793, 1.898, 1.999], "least_and_most_Bader_charge": [2.49, 2.5]}, "N": {"least_and_most_Bader_charge": [-2.5, -1.87]}, "Mg": {"ions_by_number_of_neighbours": {"4": 15}, "shortest_mean_longest_bond_Å": [1.978, 2.045, 2.136], "least_and_most_Bader_charge": [1.69, 1.7]}, "Ti": {"ions_by_number_of_neighbours": {"4": 15}, "shortest_mean_longest_bond_Å": [1.805, 1.921, 2.014], "least_and_most_Bader_charge": [2.02, 2.05]}}, "within_2.9_Å_of_the_walls": {"Al": {"ions_by_number_of_neighbours": {"4": 48}, "shortest_mean_longest_bond_Å": [1.787, 1.894, 1.979], "least_and_most_Bader_charge": [2.5, 2.5]}, "N": {"least_and_most_Bader_charge": [-2.51, -1.85]}, "Mg": {"ions_by_number_of_neighbours": {"4": 8}, "shortest_mean_longest_bond_Å": [1.983, 2.035, 2.098], "least_and_most_Bader_charge": [1.7, 1.7]}, "Ti": {"ions_by_number_of_neighbours": {"4": 8}, "shortest_mean_longest_bond_Å": [1.799, 1.917, 1.994], "least_and_most_Bader_charge": [2.02, 2.05]}}}}, "gap_on_the_k-mesh,_which_misses_Γ,_in_a_single_domain_and_with_the_walls_eV": {"r²SCAN+rVV10": [2.26, 2.34], "HSE06": [3.17, 3.25]}, "structure_in_r²SCAN+rVV10": {"about": "The atoms within 2.9 Å of the plane where the domains were joined, in Å.", "cell": [[9.979, 0.0, 0.0], [0.0, 10.968, 0.0], [-0.035, 2.749, 23.825]], "atoms": ["Al -0.240 4.485 -2.394", "Al 2.185 6.260 -2.362", "N 0.286 6.319 -2.361", "N 2.665 4.455 -2.387", "Al -0.261 9.981 -2.394", "Al 2.211 0.863 -2.353", "N 0.310 0.813 -2.402", "N 2.867 10.045 -2.283", "Mg 4.690 4.485 -2.398", "Al 7.245 6.300 -2.380", "N 5.371 6.423 -2.348", "N 7.804 4.508 -2.425", "Ti 4.739 10.008 -2.402", "Al 7.258 0.885 -2.436", "N 5.364 0.801 -2.533", "N 7.768 10.017 -2.408", "Al -0.249 1.752 -0.828", "Al 2.191 3.525 -0.842", "N 0.258 3.574 -0.814", "N 2.714 1.757 -0.806", "Al -0.206 7.241 -0.815", "Al 2.214 9.032 -0.825", "N 0.277 9.051 -0.847", "N 2.756 7.223 -0.817", "Mg 4.787 1.751 -0.826", "Al 7.298 3.563 -0.865", "N 5.387 3.644 -0.729", "N 7.816 1.818 -0.955", "Al 4.655 7.238 -0.848", "Ti 7.261 9.017 -0.815", "N 5.268 9.009 -0.807", "N 7.819 7.159 -0.793", "Al 0.427 9.991 0.841", "Al 2.822 0.798 0.801", "N -0.046 0.832 0.801", "N 2.378 9.942 0.788", "Al 0.412 4.487 0.823", "Al 2.850 6.291 0.833", "N -0.113 6.278 0.828", "N 2.350 4.492 0.814", "Al 5.357 9.932 0.881", "Mg 7.846 0.835 0.822", "N 4.786 0.711 0.935", "N 7.240 9.907 0.749", "Ti 5.427 4.530 0.837", "Al 7.975 6.260 0.855", "N 4.809 6.359 0.807", "N 7.391 4.478 0.856", "Al 0.455 7.261 2.347", "Al 2.887 9.073 2.388", "N -0.089 8.976 2.264", "N 2.360 7.205 2.391", "Al 0.426 1.733 2.372", "Al 2.846 3.568 2.374", "N -0.158 3.582 2.381", "N 2.355 1.772 2.359", "Al 5.382 7.226 2.373", "Mg 7.916 9.055 2.429", "N 4.847 9.004 2.416", "N 7.264 7.062 2.393", "Ti 5.333 1.723 2.423", "Al 7.941 3.540 2.420", "N 4.776 3.602 2.446", "N 7.220 1.819 2.515"]}, "run_times": ["r²SCAN+rVV10 relaxation of the unit cell, with starts or steps proposed by the learned potential PET-MAD, and its Berry phases (4 atoms): 26 s on 8 vCPUs (AMD EPYC).", "r²SCAN+rVV10 relaxations and elastic bands of a clean wall in the DFT code, with starts or steps proposed by the learned potential PET-MAD (60 atoms): 322 s on 8 vCPUs (AMD EPYC).", "r²SCAN+rVV10 single points, with a search for lower electronic states (60 atoms): 61 s on 8 vCPUs (AMD EPYC).", "r²SCAN+rVV10 relaxations of the alloy's two single domains, in the DFT code, with starts or steps proposed by the learned potential PET-MAD (240 atoms): 790 s on 16 vCPUs (AMD EPYC 9755).", "r²SCAN+rVV10 relaxations of the alloy with the wall at one place, in the DFT code, with starts or steps proposed by the learned potential PET-MAD, 5 runs (240 atoms): 243 to 436 s each on 16 vCPUs (AMD EPYC, Intel Xeon).", "r²SCAN+rVV10 elastic bands of one step of the wall, in the DFT code, with starts or steps proposed by the learned potential PET-MAD, 3 runs (240 atoms): 1,749 to 3,669 s each on 16 vCPUs (Intel Xeon).", "r²SCAN+rVV10 single points, with a search for lower electronic states (240 atoms): 2,764 s on 16 vCPUs (Intel Xeon).", "r²SCAN relaxation of the unit cell, with starts or steps proposed by the learned potential PET-MAD, and its Berry phases (4 atoms): 22 s on 8 vCPUs (AMD EPYC).", "r²SCAN single points, with a search for lower electronic states (240 atoms): 1,147 s on 16 vCPUs (AMD EPYC).", "PBEsol relaxation of the unit cell, with starts or steps proposed by the learned potential PET-MAD, and its Berry phases (4 atoms): 20 s on 8 vCPUs (AMD EPYC).", "PBEsol single points, with a search for lower electronic states (240 atoms): 442 s on 16 vCPUs (Intel Xeon).", "LDA relaxation of the unit cell, with starts or steps proposed by the learned potential PET-MAD, and its Berry phases (4 atoms): 17 s on 8 vCPUs (AMD EPYC).", "LDA single points, with a search for lower electronic states (240 atoms): 496 s on 16 vCPUs (Intel Xeon).", "HSE06 relaxation of the unit cell, with starts or steps proposed by the learned potential PET-MAD (4 atoms): 19 s on 8 vCPUs (AMD EPYC).", "HSE06 single points, with a search for lower electronic states (240 atoms): 14,651 s on 16 vCPUs (Intel Xeon)."]}